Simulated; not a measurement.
{"formula": "MnPdP", "space_group": "P4/nmm", "property": "magnetic moments under pressure", "method": {"name": "r²SCAN, from cells of slightly less and more volume with the shape and atoms relaxed, at 0 K", "program": "dft", "known_error": "In our tests of r²SCAN on three strongly magnetic metals, the net moment's fall with pressure was within 12% of the measured one in two of them, but three times too small in YFe₂, and in 29 crystals whose d ln m/d ln V was 1 or more, another meta-GGA found no magnetic order in half, and typically differed by a factor of two in the rest."}, "notes": ["r²SCAN can give V, Cr or Mn moments that are too large, or that the real metal lacks, and may then make it far too soft. In one test, on ten metals in which a third or more of the atoms were of those elements and had at least 1 μB, three bulk moduli were 24 to 43% below the measured ones, and the rest within 18%.", "The remaining notes are on the crystal's structure and ground state.", "r²SCAN can give a metal moments that are too large, or that the real one lacks, and can choose the wrong order."], "caution": "The crystal's structure or ground state is in some doubt; see the notes after the results.", "values": {"log_moment_slope_with_log_volume": 1.56, "hydrostatic_bulk_modulus_GPa": 151}, "structure": {"origin_choice": 2, "cell": {"a": 3.674, "c": 5.922}, "sites": [["Mn", "2a", 0.75, 0.25, 0], ["Pd", "2c", 0.25, 0.25, 0.3762], ["P", "2c", 0.25, 0.25, 0.7688]], "relaxed_in": "r²SCAN", "starting_structure": "a calculated one from the Alexandria database"}, "ground_state": {"method": "r²SCAN", "program": "dft", "energy_above_hull_meV_per_atom": 57, "magnetic_order": "ferromagnetic"}, "notes_on_the_results": {"notes": ["With 2% less and more volume (steps of 0.02 in ln V), and the shape and atoms relaxed, in the same magnetic order, the pressure changes by +3.29 and −2.76 GPa, which is a bulk modulus of 151 GPa. Each 1% of volume changes a by 0.43% and c by 0.13%.", "The integral of the spin density's size, which is 0.88 μB per atom, changes by −2.72% when squeezed and by +3.52% when stretched, so d ln m/d ln V is 1.56. The net moment changes by −0.017 and +0.035 μB per formula unit.", "The remaining notes are on the crystal's structure and ground state.", "Another structure of this formula, one from the Materials Project in space group P-62m, lies 41 meV per atom below the crystal."]}, "run_times": {"this_property": ["r²SCAN relaxation in a fixed cell, 7 runs (6 atoms, 1,210 k-points, spin-polarised): from 13 s (2 steps) to 22 s (3 steps) on 16 vCPUs (Intel Xeon), summing to 2.1 min."]}}